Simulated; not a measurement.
{"formula": "MnB2", "space_group": "P6/mmm", "property": "sound speeds, the Debye temperature, and rough estimates of the thermal conductivity", "method": {"name": "Christoffel's equation for sound, starting from the crystal as relaxed in RPBE", "program": "dft", "run_in": "RPBE", "by_quantity": ["Debye temperature, longitudinal speed of sound, transverse speed of sound: RPBE, from the elastic constants"], "in_general": "The elastic constants, from strained cells in the ground state's own method, give the speeds and the Debye temperature. Cahill's model gives the conductivity of a glass, and Slack's formula a rough one for the crystal, with no scattering calculated and the anharmonicity guessed from Poisson's ratio. In our test on 51 measured crystals, with r²SCAN's elastic constants, Slack's was typically off by a factor of 2.6, either way. The ground state's own program gives the stresses. Our own scripts fit the elastic constants to them, and apply the published formulas."}, "values": {"longitudinal_sound_speed_of_a_polycrystal_in_km/s": 8.89, "shear_sound_speed_of_a_polycrystal_in_km/s": 5.42, "Debye_mean_of_the_sound_speeds_in_km/s": 5.91, "highest_sound_speed_in_any_direction_in_km/s": 10.05, "lowest_sound_speed_in_any_direction_in_km/s": 4.78, "acoustic_impedance_of_a_polycrystal_in_MRayl": 48.0, "Debye_temperature_from_the_elastic_constants_in_K": 885, "least_lattice_thermal_conductivity_at_300_K_by_Cahill's_model_in_W/(m_K)": 1.8, "lattice_thermal_conductivity_at_300_K_by_Slack's_formula_in_W/(m_K)": null}, "structure": {"cell": {"a": 3.018, "c": 2.988}, "sites": [["Mn", "1a", 0, 0, 0], ["B", "2d", "1/3", "2/3", 0.5]], "relaxed_in": "RPBE", "starting_structure": "a measured one from the Crystallography Open Database"}, "notes_on_the_results": {"notes": ["Sound, from the elastic constants by the DFT code's RPBE: in a polycrystal 8.89 km/s lengthwise and 5.42 in shear, from a bulk modulus of 215 GPa, a shear modulus of 159 GPa and a density of 5.39 g/cm³. Its acoustic impedance is 48.0 MRayl.", "The three waves' speeds in km/s are 10.05, 6.30 and 4.78 along a; 7.56, 4.78 and 4.78 along c. Over all directions they range from 4.78 to 10.05.", "Debye temperature: 885 K, from a mean speed of 5.91 km/s, which is over the single crystal's directions and weights the slowest waves most.", "Cahill's model gives 1.80 W/(m K) at 300 K for the conductivity that its lattice would have as a glass, which is roughly the least that it could have.", "In RPBE it is a metal, whose electrons carry and scatter heat, so Slack's estimate is left out."]}, "run_times": {"this_calculation": ["RPBE relaxation in a fixed cell for the elastic constants, 5 runs (6 atoms, 5,808 k-points, spin-polarised): from 5 s (1 step) to 48 s (3 steps) on 16 vCPUs, summing to 2.0 min."]}}